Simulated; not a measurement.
{"formula": "NbIr", "space_group": "P4/mmm", "property": "relaxed structure and formation energy", "method": {"name": "r²SCAN", "program": "dft", "known_error": "On alloys and other crystals with few anions or none in our tests, it missed measured formation enthalpies by 0.05 eV per atom and volumes by 1.5% on average."}, "notes": ["A learned potential took the relaxation's first steps, and DFT finished it. No distortion of lower symmetry was looked for, except any that an order of spins or orbitals brings, so the crystal may be unstable against one.", "The values with spin–orbit coupling rest on a further run, with no atom moved. All the others leave it out.", "The hull is built from a list of measured and predicted phases of these elements, in the same method. Most of those were relaxed by a learned potential and then loosely by DFT, which in a few left the potential's cell as it was.", "In our tests the cohesive energies of 22 transition metals missed by 0.4 eV per atom on average, and a compound carries its elements' errors in proportion.", "The states at the Fermi level are averaged over about 0.1 eV.", "The formation energy is relative to bcc Nb and fcc Ir.", "The relaxed crystal is itself among the listed phases, one from the Materials Project."], "values": {"formation_energy_eV_per_atom": -0.588, "energy_above_hull_meV_per_atom": 0, "cohesive_energy_eV_per_atom": 7.37, "band_gap_eV": 0.0, "states_at_fermi_level_per_eV_per_atom": 0.75, "unenhanced_sommerfeld_coefficient_mJ_per_K2_per_mol_of_atoms": 1.77, "density_g_per_cm3": 14.95, "volume_Å3_per_atom": 15.84, "magnetic_order": "none", "formation_energy_with_spin_orbit_eV_per_atom": -0.583, "band_gap_with_spin_orbit_eV": 0.0, "states_at_fermi_level_with_spin_orbit_per_eV_per_atom": 0.77, "dimensions_of_bonding": 3, "is_polar": false, "nearest_neighbours_Å": {"Nb–Ir": 2.8}, "neighbours": {"Nb": "8 Ir at 2.80 Å and 4 Nb at 2.86 Å [cuboctahedron]", "Ir": "8 Nb at 2.80 Å and 4 Ir at 2.86 Å [cuboctahedron]"}, "lowest_mixture_of_other_formulas": [{"formula": "Nb3Ir", "space_group": "Pm-3n", "share_of_atoms": 0.5, "formation_energy_eV_per_atom": -0.487, "structure_is_from": "the Materials Project"}, {"formula": "NbIr3", "space_group": "P6_3/mmc", "share_of_atoms": 0.5, "formation_energy_eV_per_atom": -0.687, "structure_is_by_analogy": true}], "energy_above_that_mixture_meV_per_atom": -1}, "measured": ["Measured at an unlisted temperature: a = 2.848 Å and c = 3.863 Å (Giessen and Grant, Acta Crystallographica, 1964; COD 2310164). The relaxed volume is 1.1% larger.", "Measured on IrNb (phase not stated): band gap 0 eV (a metal, no gap).", "Measured: density 15.2 g/cm³ (L1_0).", "Measured: volume 15.68 Å³/atom (diffraction).", "Measured: volume 15.66 Å³/atom (diffraction)."], "structure": {"cell": {"a": 2.861, "c": 3.869}, "sites": [["Nb", "1a", 0, 0, 0], ["Ir", "1d", 0.5, 0.5, 0.5]], "relaxed_in": "r²SCAN", "before_relaxation": {"source": "a measured one from the Crystallography Open Database", "space_group": "P4/mmm", "cell": {"a": 2.848, "c": 3.863}, "sites": [["Nb", "1a", 0, 0, 0], ["Ir", "1d", 0.5, 0.5, 0.5]]}}, "notes_on_the_results": {"notes": ["The NbIr₃ in the mixture lies 9 meV per atom below a measured form, which is in space group Pm-3m (COD 1538111).", "Another structure of this formula, one from the Materials Project in space group Pmma, lies 5 meV per atom above the crystal, which counts as a tie, and has nearly the same volume.", "No lower state came from starting with parallel or opposed spins."]}, "run_times": {"relaxation_and_ground_state": ["r²SCAN single point, 10 runs: from 2 s (2 atoms, 256 k-points, spin-polarised) to 14 s (4 atoms, 864 k-points, spin-polarised, light settings) on 4 vCPUs (AMD EPYC), summing to 70 s.", "r²SCAN relaxation, 3 runs (2 atoms, 6 steps): from 47 s (6,760 k-points) to 58 s (2,592 k-points, spin-polarised) on 4 vCPUs (AMD EPYC), summing to 2.6 min.", "r²SCAN single point with band energies (2 atoms, 1,372 k-points, bands at 531 k-points): 6 s on 4 vCPUs (AMD EPYC).", "r²SCAN single point with density of states (2 atoms, 4,608 k-points): 8 s on 4 vCPUs (AMD EPYC).", "r²SCAN+SOC single point with density of states (2 atoms, 4,608 k-points): 12 s on 16 vCPUs (AMD EPYC).", "Together these used 19 vCPU-minutes."]}}